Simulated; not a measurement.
{"formula": "Pb2MnO4", "space_group": "P-42_1c", "property": "band gap", "method": {"name": "HSE06, without phonons or spin–orbit coupling, but for the values that name the coupling", "program": "dft", "known_error": "In our tests on 44 magnetic insulators of 3d metals, HSE06 missed the measured gap, mostly an edge of absorption, by 0.7 eV on average, and was usually too wide."}, "notes": ["Whether the gap is direct is judged in the zone of the magnetic cell, which is twice as large as the crystal's primitive cell and folds its bands.", "That is with the moments along c, and is only an estimate, since a magnet's band edges may be other states in the two methods.", "The remaining notes are on the crystal's structure and ground state.", "r²SCAN+U can choose the wrong magnetic order, or give one to a crystal that really has none."], "values": {"band_gap_eV": 2.47, "gap_type": "indirect", "least_direct_gap_eV": 2.69, "band_gap_with_spin_orbit_eV": 2.42, "sizes_of_the_largest_moments_within_atomic_spheres_μB": {"Mn": 2.63}}, "structure": {"cell": {"a": 12.909, "c": 5.135}, "sites": [["Pb", "8e", 0.0015, 0.3292, 0.2052], ["Pb", "8e", 0.0771, 0.124, 0.7551], ["Mn", "8e", 0.1969, 0.7735, 0.7629], ["O", "8e", 0.0614, 0.7746, 0.9006], ["O", "8e", 0.0862, 0.1889, 0.3444], ["O", "8e", 0.1443, 0.7228, 0.4357], ["O", "8e", 0.1733, 0.2579, 0.9227]], "relaxed_in": "r²SCAN+U (U = 1.7 eV on Mn)", "starting_structure": "a measured one from the Crystallography Open Database"}, "ground_state": {"method": "r²SCAN+U", "program": "dft", "energy_above_hull_meV_per_atom": 4, "band_gap_eV": 1.68, "band_gap_with_spin_orbit_eV": 1.63, "magnetic_order": "antiferromagnetic"}, "notes_on_the_results": {"notes": ["The gap with spin–orbit coupling is HSE06's, less the 0.05 eV that the coupling takes from the gap in r²SCAN+U on this structure."]}, "run_times": {"this_property": ["HSE06 single point with band energies (112 atoms, 4 k-points, bands at 2 k-points, spin-polarised): 14 min on 32 vCPUs (Intel Xeon)."]}}